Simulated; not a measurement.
{"property": "core-level binding energies and their shifts (XPS)", "surface": "hydroxylated wurtzite ZnO(0001), with 5.6 bridging OH per nm²", "species": "What this step leaves on the surface.", "step": "Ligand's substitution by a radical, on hydroxylated wurtzite ZnO(0001), with 5.6 bridging OH per nm²: first ZnEt₂ binds at O–H and loses Et as C₂H₆; and in this step the radical OH replaces the grafted group's Et, which leaves as a radical", "equation": "O–ZnEt* + OH → O–Zn(OH)* + Et", "notation": "A star marks what is bound to the surface. The atoms before a grafted atom count the surface's hydrogens that its ligands have taken, and it may be bonded to more. Et is ethyl.", "molecules": ["ZnEt₂, diethylzinc (DEZ)", "OH, hydroxyl radical"], "structure_from": "r²SCAN+rVV10 in our DFT code relaxed it, after a search with a learned potential. In that functional the step's energy is -1.75 eV, where a negative one is downhill. That doesn't show that the step occurs, and the product may have lower forms.", "series": ["Core levels after a step on several surfaces: first ZnEt₂ binds at X–H and loses Et as C₂H₆; and in this step the radical OH replaces the grafted group's Et, which leaves as a radical, changing the surface", "Core levels after a step on hydroxylated wurtzite ZnO(0001), with 5.6 bridging OH per nm²: first ZnEt₂ binds at O–H and loses Et as C₂H₆; and in this step the radical R replaces the grafted group's Et, which leaves as a radical, changing the radical R"], "slab": "The slab was cut from the bulk crystal, with 4 bilayers, of which the lowest 2 are held. It has one OH for every two top Zn, at places that were sought with the learned potential PET-MAD and ranked in r²SCAN+rVV10. Its back has H on half of the O, which fills its bands. Here its cell has 55 O, 49 Zn and 12 H in all, on 1.08 nm², which makes 0.92 of the added species per nm². The slab is undoped, so the field of the crystal's spontaneous polarisation isn't screened by carriers.", "definition": "A binding energy is the energy that takes one electron out of that atom's core shell, with the other electrons relaxed and the nuclei held, as in the main line of an X-ray photoelectron spectrum (XPS). It counts from the clean face's vacuum level, with the substrate's own lines held where they are on the clean face, as spectra are aligned in practice. A measured spectrum counts from the sample's Fermi level, and so lies several eV lower, so it's the distances between the lines here, the substrate's included, that compare with one. A shift is this line less the other, so that a positive one is a higher binding energy. Its initial-state part is the change in the depth of the shell's Kohn–Sham level without a hole, and its final-state part is the rest, which is negative where the hole is better screened. Satellites, multiplets and vibrations are left out.", "method": "Plane-wave PAW DFT in VASP 6.6.1, in r²SCAN, HSE06 and PBEsol, all on that one structure, with a cutoff of 450 eV, real-space projectors, Gaussian smearing of 0.05 eV, the Γ point, and the Coulomb kernel cut off across the vacuum. The PAW files are O, Zn and H. Each energy is the difference of two self-consistent total energies, with and without the hole (ΔSCF). The hole is spherical and has no spin, and the rest of the core is frozen. The runs have no spin. The electron leaves the slab. Our own classical correction turns the thin slab, with a hole in every cell, into a thick solid with one hole. It treats the hole as a charge in a layered dielectric (after Komsa and Pasquarello, Phys. Rev. Lett. 110, 095505, 2013), whose permittivity is the slab's own answer to a field in r²SCAN. With a hole the bands' fillings are held, with few or no empty bands, so VASP's warnings of too few bands and of their order are expected. The energy is minimised until a step gains under 3 meV, or for at most 16 steps (twice, if those still gain over 30), in PBEsol from the ground state's orbitals, and then in each other functional from the last one's. That aims at the state which grows out of the ground state, though where the hole pulls an empty level down, electrons can drift into it. Charges are Bader's, from critic2, and count the hole's own. They're only a rough guide to a shift, since a hole makes its atom's basin swell, and the border between two atoms of one element moves easily. So a species' gain of Bader electrons overstates what the hole draws from the slab, most of all where its atom is bonded to the surface. A bond here is a distance within about 0.4 Å of the sum of two covalent radii.", "scale": "The calculation gives only differences, so each functional is made to match one measured line of each element, which no shift depends on: Zn 2p3/2 at 1021.8 eV from the Fermi level in zinc (as given by the X-Ray Data Booklet), with HSE06 made to match r²SCAN on ZnMe2 gas instead; O 1s at 539.9 eV in H2O gas (as given by Ozaki et al., 2016). ", "known_errors": "Our lab check was on OH, water and small molecules on oxides, half of them on TiO₂. r²SCAN missed 14 measured shifts between two lines of one element in one sample by 0.30 eV on average, or 11% of their mean size (HSE06 by 0.31 eV and PBEsol by 0.29 eV), and by 1.1 at most, and had the right sign in 14 of the 14 of 0.2 eV or more. It missed 4 distances between lines of unlike elements by 0.34 eV on average, or 0.16% (HSE06 by 0.26 eV and PBEsol by 0.53 eV), and by 0.5 at most. That met our own marks. It had no case like this one, with such a species on this sort of substrate, so these values' errors may be larger. The scale of Zn is set in a metallic crystal, and carries over to other materials less well. On such scales r²SCAN's binding energies of gases were off from measurements by -0.1 to +0.1 eV for Sn, -1.2 to -0.3 eV for Ti, -1.1 to -0.3 eV for Cr, +0.3 to +0.4 eV for Fe and +0.2 to +0.9 eV for Co (at most 0.3%), and no other element was tested. A distance between such a line and another element's has that error too, and shifts between like compounds should be surer. On the molecules by which we chose the PAW files, r²SCAN's shifts differed on average from those of all-electron PySCF, whose whole core relaxes, by 0.14 eV for Zn (6%; 3 molecules; 0.29 eV in the final-state part alone) and 0.03 eV for O (2%; 8 molecules; 0.05 eV in the final-state part alone). In tests on a few insulators and semiconductors, a line moved by 0.03 eV on average and 0.16 at most with the holes twice as far apart, at the same coverage (21 holes, in PBEsol); by 0.03 eV on average and 0.10 at most with a thicker slab (9 holes, in PBEsol); by 0.01 eV on average and 0.08 at most with a finer k-mesh (15 holes, in PBEsol); by 0.03 eV on average and 0.13 at most with a cutoff of 600 eV and exact projectors (9 holes, in r²SCAN). Between our thin slabs of one compound, the distance of the substrate's own lines from each other varies by up to about 0.4 eV (0.7 in SrTiO₃). No shift of a surface species from a free molecule was checked against measurements, and such a one also has the error of the face's vacuum level. The lines are for this coverage, and include the field of the species in the other cells. In three PBEsol tests outside metals, a quarter of the coverage moved a line by 0.14 to 0.37 eV, or 14 to 27% of the species' change to the vacuum level. A line also depends on its structure: bonds 0.02 Å shorter moved one molecule's Hf 4f by 0.22 eV.", "substrate": {"about": "Its own lines are of a hole on one atom near the clean slab's middle, which is only 5 Å under its outermost atoms, moved by their initial-state shifts to the mean of that element's atoms there.", "doubt": "This polar slab has a field of its own, which tilted the inner levels by about 0.14 eV a bilayer in a PBEsol test of one ending. That lowers the top's lines against the substrate's own by roughly 0.2 eV, which isn't taken out, and can be most of a shift.", "binding_energy_eV": {"Zn 2p3/2": {"r²SCAN": 1024.07, "HSE06": 1024.06, "PBEsol": 1024.09}, "O 1s": {"r²SCAN": 533.28, "HSE06": 533.11, "PBEsol": 533.52}}, "standard_deviation_of_those_atoms'_levels_in_r²SCAN_eV": {"Zn": 0.13, "O": 0.07}, "electronic_permittivity_in_the_slab's_middle_in_r²SCAN": 4.6, "change_of_the_vacuum_level_from_the_clean_face's_in_r²SCAN_eV": 0.7}, "lines": [{"line": "Zn 2p3/2", "atom": "Zn1", "which_is": "Zn in HOZn, bonded to O, and to 2 O of the surface", "atoms_like_it_with_itself": 1, "bond_lengths_ang": {"O": [1.94], "surface O": [1.82, 1.92]}, "height_over_the_clean_face's_outermost_heavy_atom_ang": 0.8, "binding_energy_eV": {"r²SCAN": 1025.02, "HSE06": 1025.16, "PBEsol": 1024.94}, "shifts": [{"from": "the substrate's own line", "eV": {"r²SCAN": 0.95, "HSE06": 1.1, "PBEsol": 0.85}, "initial-state_part_in_r²SCAN_eV": 0.82, "final-state_part_in_r²SCAN_eV": 0.13}, {"from": "free ZnEt2's Zn bonded to 2 C", "eV": {"r²SCAN": -3.4, "HSE06": -3.25, "PBEsol": -3.43}, "initial-state_part_in_r²SCAN_eV": -2.49, "final-state_part_in_r²SCAN_eV": -0.91}], "in_r²SCAN": {"bader_charge_without_and_with_the_hole_e": [1.2, 1.77], "species'_gain_of_bader_electrons_with_the_hole": 0.38, "correction_for_the_hole's_images_already_included_eV": 2.98}}, {"line": "O 1s", "atom": "O2", "which_is": "O in HOZn, bonded to H and Zn, and to Zn of the surface", "atoms_like_it_with_itself": 1, "bond_lengths_ang": {"H": [0.96], "Zn": [1.94], "surface Zn": [2.02]}, "height_over_the_clean_face's_outermost_heavy_atom_ang": 0.7, "binding_energy_eV": {"r²SCAN": 534.8, "HSE06": 534.8, "PBEsol": 534.81}, "shifts": [{"from": "the substrate's own line", "eV": {"r²SCAN": 1.52, "HSE06": 1.68, "PBEsol": 1.29}, "initial-state_part_in_r²SCAN_eV": 0.34, "final-state_part_in_r²SCAN_eV": 1.18}, {"from": "free H2O's O bonded to 2 H", "eV": {"r²SCAN": -5.1, "HSE06": -5.1, "PBEsol": -5.09}, "initial-state_part_in_r²SCAN_eV": -1.73, "final-state_part_in_r²SCAN_eV": -3.37}], "in_r²SCAN": {"bader_charge_without_and_with_the_hole_e": [-1.28, -0.82], "species'_gain_of_bader_electrons_with_the_hole": 0.31, "correction_for_the_hole's_images_already_included_eV": 3.0}}, {"line": "O 1s", "atom": "O3", "which_is": "surface O bonded to H and Zn, and to Zn of the species", "atoms_like_it_with_itself": 1, "bond_lengths_ang": {"H": [0.96], "Zn": [2.04], "species Zn": [1.92]}, "height_over_the_clean_face's_outermost_heavy_atom_ang": 0.7, "binding_energy_eV": {"r²SCAN": 535.21, "HSE06": 535.21, "PBEsol": 535.21}, "shifts": [{"from": "the substrate's own line", "eV": {"r²SCAN": 1.93, "HSE06": 2.1, "PBEsol": 1.68}, "initial-state_part_in_r²SCAN_eV": 0.76, "final-state_part_in_r²SCAN_eV": 1.17}], "in_r²SCAN": {"bader_charge_without_and_with_the_hole_e": [-1.27, -0.79], "correction_for_the_hole's_images_already_included_eV": 3.0}}, {"line": "Zn 2p3/2", "atom": "Zn4", "which_is": "surface Zn bonded to 3 O, and to O of the species", "atoms_like_it_with_itself": 1, "bond_lengths_ang": {"O": [1.96, 1.99, 1.99], "species O": [2.02]}, "height_over_the_clean_face's_outermost_heavy_atom_ang": -1.3, "binding_energy_eV": {"r²SCAN": 1024.45, "HSE06": 1024.52, "PBEsol": 1024.38}, "shifts": [{"from": "the substrate's own line", "eV": {"r²SCAN": 0.38, "HSE06": 0.46, "PBEsol": 0.3}, "initial-state_part_in_r²SCAN_eV": 0.23, "final-state_part_in_r²SCAN_eV": 0.15}], "in_r²SCAN": {"bader_charge_without_and_with_the_hole_e": [1.27, 1.85], "correction_for_the_hole's_images_already_included_eV": 2.79}}, {"line": "O 1s", "atom": "O5", "which_is": "surface O bonded to 2 Zn, and to Zn of the species", "atoms_like_it_with_itself": 1, "bond_lengths_ang": {"Zn": [1.97, 2.13], "species Zn": [1.82]}, "height_over_the_clean_face's_outermost_heavy_atom_ang": 0.3, "binding_energy_eV": {"r²SCAN": 532.29, "HSE06": 532.18, "PBEsol": 532.56}, "shifts": [{"from": "the substrate's own line", "eV": {"r²SCAN": -0.98, "HSE06": -0.94, "PBEsol": -0.97}, "initial-state_part_in_r²SCAN_eV": -0.98, "final-state_part_in_r²SCAN_eV": 0.0}], "in_r²SCAN": {"bader_charge_without_and_with_the_hole_e": [-1.22, -0.77], "correction_for_the_hole's_images_already_included_eV": 2.94}}, {"line": "Zn 2p3/2", "atom": "Zn6", "which_is": "surface Zn bonded to 4 O", "atoms_like_it_with_itself": 1, "bond_lengths_ang": {"O": [1.95, 1.96, 1.99, 2.1]}, "height_over_the_clean_face's_outermost_heavy_atom_ang": -1.4, "binding_energy_eV": {"r²SCAN": 1024.75, "HSE06": 1024.84, "PBEsol": 1024.68}, "shifts": [{"from": "the substrate's own line", "eV": {"r²SCAN": 0.68, "HSE06": 0.78, "PBEsol": 0.59}, "initial-state_part_in_r²SCAN_eV": 0.52, "final-state_part_in_r²SCAN_eV": 0.16}], "in_r²SCAN": {"bader_charge_without_and_with_the_hole_e": [1.28, 1.84], "correction_for_the_hole's_images_already_included_eV": 2.76}}], "agreement_of_the_functionals": {"shifts_whose_sign_they_agree_on": 8, "shifts_whose_sign_they_disagree_on": 0, "their_mean_span": "0.21 eV, or 11% of the shifts' mean size"}, "clean_face's_top_atoms'_binding_energies_in_r²SCAN_eV": ["O bonded to H and 3 Zn, 0.0 Å deep: 534.63", "Zn bonded to 5 O, 1.1 Å deep: 1024.53", "Zn bonded to 4 O, 1.4 Å deep: 1024.38", "O bonded to 4 Zn, 1.7 Å deep: 533.29", "O bonded to 4 Zn, 2.1 Å deep: 533.06"], "structure": {"about": "In Å, with z along the outward normal. The atoms with lines are numbered, and the rest of the species and the slab's nearest atoms follow.", "cell_ang": [[11.174, 0.0, 0.0], [-5.587, 9.677, 0.0], [0.0, 0.0, 22.0]], "atoms": ["Zn1 0.00 0.00 0.00", "O2 1.80 -0.71 -0.14", "O3 -1.13 -1.55 -0.12", "Zn4 1.69 -0.40 -2.13", "O5 -0.06 1.73 -0.55", "Zn6 1.46 -3.76 -2.17", "H 1.85 -1.65 0.04", "H -2.00 -1.50 0.28", "O -0.35 -3.45 -2.84", "O 2.55 -5.33 -2.63", "O 2.50 1.34 -2.54", "Zn -1.18 1.35 -2.12", "O 2.53 -2.14 -2.60", "O -0.21 -0.35 -2.73", "Zn -1.28 -1.89 -2.13", "O 0.47 -5.05 -0.84", "Zn 1.27 2.84 -1.80", "H 0.20 4.27 0.08", "O -0.32 2.88 -2.99", "H 0.36 -4.87 0.10", "O 0.38 4.54 -0.83", "Zn -1.16 -5.12 -2.15", "Zn 2.50 1.28 -4.56", "Zn 2.52 -5.26 -4.63", "Zn 2.51 -2.02 -4.62", "O 1.58 -3.63 -5.27", "O 1.61 -0.37 -5.25", "Zn 1.42 -6.88 -1.98", "Zn -0.34 -3.55 -4.79", "Zn 4.46 -1.99 -2.19", "Zn -0.29 -0.35 -4.70"]}, "run_times": ["the ground state of a slab in VASP, in PBEsol and then r²SCAN and then HSE06, with its answer to a field (116 atoms): 2,285 s on 16 vCPUs (AMD EPYC).", "a core hole of a slab in VASP, in PBEsol and then r²SCAN and then HSE06, 6 runs (116 atoms): 1,015 to 1,863 s each on 16 vCPUs (AMD EPYC, Intel Xeon)."]}